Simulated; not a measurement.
{"formula": "BaBeTiO4", "space_group": "Cm", "property": "spin–orbit splittings at the band edges", "method": {"name": "r²SCAN with spin–orbit coupling", "program": "dft", "known_error": "In our tests on 11 semiconductors with no atom heavier than tellurium, r²SCAN's split-off energies were typically 5% under the measured ones (in Carrier and Wei, arXiv:cond-mat/0403409), while its gaps are usually too narrow, and its spin splittings have had only one test against measurement (Sakano et al., arXiv:1205.3005)."}, "notes": ["The bands, and so the gap, were made self-consistent with spin–orbit coupling, with no atom moved.", "Coordinates of k are in the reciprocal axes of the conventional cell.", "The remaining notes are on the crystal's structure and ground state.", "In a wide-gap oxide of Ti, V, Nb, Ta, Mo or W, the gap in r²SCAN is typically 0 to 15% below the measured edge of absorption, by our tests."], "values": {"r²SCAN_gap_without_the_coupling_eV": 4.84, "r²SCAN_gap_with_the_coupling_eV": 4.85, "valence_top_at": "zone-boundary point k = (0, 0, 0.5)", "conduction_bottom_at": "Γ", "valence_spin_splitting_meV": 0, "valence_spin_splitting_coefficient_α_eV_Å": "under 0.05", "conduction_spin_splitting_meV": 0, "conduction_spin_splitting_coefficient_α_eV_Å": 0.05}, "structure": {"cell": {"a": 9.086, "b": 5.501, "c": 5.176, "beta": 124.41}, "sites": [["Ba", "2a", 0, 0, 0], ["Be", "2a", 0.274, 0, 0.765], ["Ti", "2a", 0.5206, 0, 0.5126], ["O", "2a", 0.3211, 0, 0.1186], ["O", "2a", 0.4631, 0, 0.7948], ["O", "4b", 0.1564, 0.2371, 0.5749]], "relaxed_in": "r²SCAN", "starting_structure": "a calculated one, made by putting other elements into a structure from the Materials Project or the Crystallography Open Database and relaxing it with the learned potential PET-OMat"}, "ground_state": {"method": "r²SCAN", "program": "dft", "energy_above_hull_meV_per_atom": 72, "magnetic_order": "none"}, "notes_on_the_results": {"notes": ["Without the coupling, neither edge is a threefold level that lies clear of the other bands, so no split-off energy is given.", "Spins at the valence edge: the band's two branches lie within 1 meV of each other. Near the zone-boundary point k = (0, 0, 0.5) they have no splitting that is linear in k, or one with a coefficient under 0.05 eV Å. The fit gives about 0.008, which is too small to be resolved here.", "Spins at the conduction edge: the band's two branches lie within 1 meV of each other. Near Γ they part by 2αk, with a linear coefficient α of 0.05 eV Å roughly across [2 0 3] and next to nothing along it. The spins circle round the point at right angles to k, in Rashba's pattern. Their component along any one axis makes up at most 53% of their squared length, with each direction of k weighted by its splitting squared. Rashba's pattern makes up 100% of the spins' squared length, with the same weights."]}, "run_times": {"this_property": ["r²SCAN+SOC single point with band energies (7 atoms, 96 k-points, with a search for the band edges over many further k-points): 20 s on 16 vCPUs (Intel Xeon)."]}}